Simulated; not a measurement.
{"formula": "CuPtPS2", "space_group": "Cmc2_1", "property": "lattice thermal conductivity", "of": {"temperature_K": 300}, "method": {"name": "the phonons' Boltzmann equation with three-phonon, four-phonon and isotope scattering, and wave-like tunnelling between branches, on forces from r²SCAN", "program": "The DFT code, phono3py 4.13 and FourPhonon 1.3, with our own scripts for the force constants", "known_error": "In our test of r²SCAN near 300 K on 44 crystals that are bonded in three dimensions, it lay typically 13% above single crystals' measured values and 50% above polycrystals', and one in ten was off by a factor of 2."}, "notes": ["The conductivity is a mean over directions, for the perfect lattice as it is at 0 K, whether or not that survives to this temperature.", "The force constants were fitted to the forces in 142 randomly displaced supercells, without the long-range forces of Born charges, for which the crystal's gap in r²SCAN is too narrow.", "The strongest bonds set the cubic forces' share, which says little of a loosely held atom.", "The carriers' medians are weighted by the heat that each mode carries, and that of the free path needn't be the product of the other two. These medians follow whichever modes still carry the heat, so more scattering can raise them.", "The carriers' speed along a direction is only its part that way, and the figures that name no direction are of the mean.", "Branches are counted from the lowest at each wavevector.", "The phonons' mesh has 990 wavevectors, and a listed mode's share of the heat is that of all its equivalent wavevectors together. The modes nearest Γ also stand for the longer waves that the mesh misses, so their shares, and those of the lowest frequencies, depend on the mesh.", "Tunnelling between branches is in the conductivity, and is left out of the shares of the heat and of the medians.", "The grains' walls are taken to scatter every phonon. The values by axis within one grain include tunnelling.", "The crystal is taken as perfectly ordered, and any mixing of its elements on one kind of site, as in a solid solution, would usually lower the conductivity, and greatly if their masses differ widely.", "An element's sites are numbered in the order in which the structure lists them.", "Wavevectors q are in the reciprocal axes of the conventional cell. After ≡ comes the shortest equivalent one.", "The values leave out spin–orbit coupling.", "The remaining notes are on the crystal's structure and ground state.", "r²SCAN puts Cu's and Ag's filled d levels too high, so such a compound's gap is typically 0.6 to 1.1 eV too narrow, and can close."], "structure": {"cell": {"a": 3.684, "b": 15.705, "c": 5.734}, "sites": [["Cu", "4a", 0, 0.0501, 0], ["Pt", "4a", 0, 0.3177, 0.017], ["P", "4a", 0, 0.2685, 0.4093], ["S", "4a", 0, 0.0846, 0.621], ["S", "4a", 0, 0.3784, 0.628]], "relaxed_in": "r²SCAN", "starting_structure": "a calculated one, made by putting other elements into a structure from the Materials Project or the Crystallography Open Database and relaxing it with the learned potential PET-OMat"}, "values": {"conductivity_W_per_m_K": 15, "conductivity_by_axis_W_per_m_K": {"a": 23, "b": 7.0, "c": 16}, "isotopically_pure_conductivity_W_per_m_K": 16, "conductivity_in_100_nm_grains_W_per_m_K": 6.7, "conductivity_by_axis_within_one_100_nm_grain_W_per_m_K": {"a": 10, "b": 2.5, "c": 7.2}, "frequency_below_which_heat_is_carried_in_100_nm_grains_cm-1": {"50%": 76, "90%": 140}, "percent_of_heat_by_the_lowest_three_branches_in_100_nm_grains": 65, "lattice_thermal_diffusivity_mm2_per_s": 7.1, "isochoric_heat_capacity_MJ_per_m3_K": 2.17, "heat_carriers": {"median_free_path_nm": 130, "median_speed_km_per_s": 2.7, "median_lifetime_ps": 43, "percent_of_heat_capacity_that_carries_half_the_heat": 0.72}, "heat_carriers_along_the_best_direction": {"median_speed_km_per_s": 2.4, "median_lifetime_ps": 40, "percent_of_heat_capacity_that_carries_half_the_heat": 0.5}, "heat_carriers_along_the_worst_direction": {"median_speed_km_per_s": 2.0, "median_lifetime_ps": 60, "percent_of_heat_capacity_that_carries_half_the_heat": 0.12}, "frequency_below_which_heat_is_carried_cm-1": {"50%": 53, "90%": 109}, "percent_of_heat_by_frequency_cm-1": {"0 to 20": 14, "20 to 40": 21, "40 to 60": 22, "60 to 80": 18, "80 to 100": 10, "100 to 120": 7, "120 to 140": 3, "over 140": 4}, "percent_of_heat_by_branch": {"1": 25, "2": 33, "3": 25, "4": 6, "5": 2, "6": 2, "7 to 30": 9}, "modes_that_carry_the_most_heat": [{"branch": 2, "at": "q = (1/15, 0, 0)", "equivalent_wavevectors": 2, "frequency_cm-1": 18, "speed_km_per_s": 2.9, "lifetime_ps": 1100, "percent_of_heat": 5.6}, {"branch": 2, "at": "q = (0, 0, 1/11)", "equivalent_wavevectors": 2, "frequency_cm-1": 15, "speed_km_per_s": 2.8, "lifetime_ps": 970, "percent_of_heat": 3.7}, {"branch": 3, "at": "q = (1/15, 0, 1/11)", "equivalent_wavevectors": 4, "frequency_cm-1": 43, "speed_km_per_s": 5.2, "lifetime_ps": 110, "percent_of_heat": 3.0}, {"branch": 1, "at": "q = (1/15, 0, 0)", "equivalent_wavevectors": 2, "frequency_cm-1": 17, "speed_km_per_s": 2.9, "lifetime_ps": 490, "percent_of_heat": 2.5}, {"branch": 3, "at": "q = (1/15, 0, 0)", "equivalent_wavevectors": 2, "frequency_cm-1": 33, "speed_km_per_s": 5.3, "lifetime_ps": 140, "percent_of_heat": 2.5}, {"branch": 3, "at": "q = (1/15, 1/3, 1/11)", "equivalent_wavevectors": 8, "frequency_cm-1": 53, "speed_km_per_s": 4.3, "lifetime_ps": 55, "percent_of_heat": 2.0}, {"branch": 3, "at": "q = (0, 0, 1/11)", "equivalent_wavevectors": 2, "frequency_cm-1": 33, "speed_km_per_s": 6.0, "lifetime_ps": 100, "percent_of_heat": 1.8}, {"branch": 1, "at": "q = (0, 1/3, 1/11)", "equivalent_wavevectors": 4, "frequency_cm-1": 24, "speed_km_per_s": 2.6, "lifetime_ps": 230, "percent_of_heat": 1.8}], "heat_capacity_weighted_anharmonic_linewidth_percent_of_frequency": 0.76, "cubic_forces_at_classical_thermal_displacements_percent_of_harmonic": 14, "four_phonon_percent_of_heat_carrying_phonons_scattering": 11, "tunnelling_percent_of_conductivity": 1}, "ground_state": {"method": "r²SCAN", "program": "dft", "energy_above_hull_meV_per_atom": 0, "magnetic_order": "none"}, "notes_on_the_results": {"notes": ["The conductivity would be 14% higher without four-phonon scattering, and 2% lower in the relaxation-time approximation.", "Our own correction for the longest sound waves, which phono3py's mesh samples poorly, gives 14% of the conductivity.", "By the fitted force constants, the lowest optical mode at Γ is 87 cm⁻¹, moving the atoms mostly along a, with 80% of its kinetic energy on Cu and 17% on S (17% on S2); and the lowest mode of the waves that double the cell, at the zone-boundary point q = (1, 0, 0) ≡ (0, 1, 0), is 31 cm⁻¹, moving the atoms mostly along c, with 58% of its kinetic energy on Pt, 17% on Cu and 15% on S. Under 40 cm⁻¹ the fit can be off by tens of cm⁻¹, and can hide a weak instability. A mode can be low because its atoms are heavy, so these shares needn't show which atom is held most loosely.", "A separate calculation of its harmonic spectrum, by frozen waves, found no imaginary mode at its own wavevectors."]}, "run_times": {"this_property": ["Drawing of randomly displaced supercells: 1 s on 4 vCPUs (AMD EPYC).", "r²SCAN single point, 146 runs: from 10 s (40 atoms, 24 k-points) to 55 s (50 atoms, 4×4×4 k-mesh) on 16 vCPUs (AMD EPYC), summing to 51 min.", "phono3py and FourPhonon, phonon Boltzmann transport with three-phonon scattering and randomly sampled four-phonon processes, after a fit of force constants to given forces (10 atoms, 990 three-phonon q-points): 6.0 min on 16 vCPUs (AMD EPYC).", "Together these used 15 vCPU-hours."]}}